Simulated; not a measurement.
{"formula": "Co8PdS8", "space_group": "Fm-3m", "property": "a calculation that gave no result", "of": {"calculation": "magnetocrystalline anisotropy", "settings": {"functional": "r2SCAN", "self-consistent": false}}, "method": {"name": "magnetocrystalline anisotropy, for the crystal as relaxed in r²SCAN", "program": "dft"}, "caution": "The crystal's structure or ground state is in some doubt; see the notes after the results.", "structure": {"cell": {"a": 9.933}, "sites": [["Co", "32f", 0.3736, 0.3736, 0.3736], ["Pd", "4a", 0, 0, 0], ["S", "8c", 0.25, 0.25, 0.25], ["S", "24e", 0.2493, 0, 0]], "relaxed_in": "r²SCAN", "starting_structure": "a calculated one from the Open Quantum Materials Database"}, "ground_state": {"method": "r²SCAN", "program": "dft", "energy_above_hull_meV_per_atom": 53, "magnetic_order": "antiferromagnetic", "kind_of_order_is_decided_in_this_method": false}, "notes_on_the_results": {"notes": ["The anisotropy is not settled, since the spins' response to spin–orbit coupling comes out unstable. An unstable response may be the method's fault, or the calculated collinear order may be no minimum.", "The remaining notes are on the crystal's structure and ground state.", "The magnetic order is undecided, since the lowest states are too close to rank with confidence. DFT often gives a metal weak moments that the real one lacks, so this one's may not be real."]}, "run_times": {"this_calculation": ["r²SCAN single point with force-theorem magnetic anisotropy, stopped by an error, 3 runs (17 atoms, 6×6×6 k-mesh, spin-polarised): 71 s to 2.5 min each on 16 vCPUs (AMD EPYC), summing to 5.0 min."]}}